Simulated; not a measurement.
{"formula": "VCrRuSi", "space_group": "F-43m", "property": "magnetic ordering temperature, exchange couplings and magnons", "method": {"name": "r²SCAN linear response, with a classical Monte Carlo", "program": "The DFT code and UppASD 6.0.2"}, "notes": ["The spins are turned slightly, with all the electrons free to relax, and the energy is mapped on E = −Σ J e·e over pairs of unit vectors, so a positive J favours parallel spins.", "The Curie–Weiss temperature is much rougher than an ordering temperature, and can have the wrong sign where couplings compete.", "A coupling's neighbours are the number of such pairs that an atom of its first site has, on average.", "The remaining notes are on the crystal's structure and ground state.", "r²SCAN puts the magnetic metals Cr, Fe and Co too low in energy beside many of their compounds, so one that has been made can seem unstable, most of all where that element is among its competing phases.", "r²SCAN can give a metal moments that are too large, or that the real one lacks, and can choose the wrong order."], "caution": "Some of these results are doubtful; see the notes after them.", "values": {"curie_temperature_K": 841, "mean_field_temperature_K": 1230, "curie_weiss_temperature_K": -1100, "model_keeps_the_order": true, "magnon_bandwidth_meV": 1140, "spin_wave_stiffness_meV_Å2": 1670, "exchange_stiffness_pJ_per_m": 13, "mean_spins_with_what_they_induce_μB": {"V": 0.54, "Cr": 1.54}, "chief_couplings": [{"pair": "V–Cr", "distance_Å": 2.53, "neighbours": 4, "spins": "opposed", "J_meV": -77.6}, {"pair": "V–Cr", "distance_Å": 4.85, "neighbours": 12, "spins": "opposed", "J_meV": -4.7}, {"pair": "V–Cr", "distance_Å": 6.37, "neighbours": 12, "spins": "opposed", "J_meV": -0.7}, {"pair": "V–V", "distance_Å": 4.13, "neighbours": 12, "spins": "parallel", "J_meV": -5.0}, {"pair": "Cr–Cr", "distance_Å": 4.13, "neighbours": 12, "spins": "parallel", "J_meV": -5.3}, {"pair": "Cr–Cr", "distance_Å": 5.85, "neighbours": 6, "spins": "parallel", "J_meV": 3.0}]}, "structure": {"cell": {"a": 5.845}, "sites": [["V", "4a", 0, 0, 0], ["Cr", "4c", 0.25, 0.25, 0.25], ["Ru", "4d", 0.75, 0.75, 0.75], ["Si", "4b", 0.5, 0.5, 0.5]], "relaxed_in": "r²SCAN", "starting_structure": "a calculated one from the Open Quantum Materials Database"}, "ground_state": {"method": "r²SCAN", "program": "dft", "energy_above_hull_meV_per_atom": 34, "magnetic_order": "ferrimagnetic"}, "notes_on_the_results": {"notes": ["In this calculation it is a metal. The moment on Ru (0.19 μB) counts as induced, and not as a spin. Induced moments are by Hirshfeld's partitioning.", "All of one atom's couplings add up to: V +320, Cr +318 meV. In such a sum each counts as positive where it favours this order. The model fades them out between 12 and 24 Å, and each sum is of the faded ones, though the chief couplings are given whole. In the model, parallel spins lie 371 meV per spin above this order, with the structure held.", "In the model this order is stable against every small turn, so no spiral, canting or other order lies lower.", "Pairs with the small moments of V carry 89% of the couplings. Such moments change their size as they turn, which the model leaves out, so the temperatures are rough. In a ferrimagnet the Curie–Weiss temperature describes only the susceptibility far above the transition, and says little about the transition itself.", "The magnons are from linear spin-wave theory without anisotropy. The higher magnons would be broadened by the electrons' spin flips.", "The response is on a k-mesh of 1,728 points, with a smearing of 0.1 eV.", "A metal's distant couplings converge slowly. In our test on 142 metals of up to 16 atoms, by the force theorem, a k-mesh 1.5 times as fine, with the couplings faded out by 36 Å, changed the mean-field temperature by a median 1%. It changed those stiffnesses and magnon speeds that we would give as values by a median 3%, and one in ten by over 14%, and it reversed the order's stability against small turns in 9 of the metals."]}, "run_times": {"this_property": ["r²SCAN single point (4 atoms, 7×7×7 k-mesh, spin-polarised, light settings): 4 s on 4 vCPUs (Intel Xeon).", "r²SCAN single point with exchange couplings (4 atoms, 12×12×12 k-mesh, spin-polarised): 3.6 min on 4 vCPUs (Intel Xeon).", "UppASD, classical Heisenberg Monte Carlo temperature scan with the model's ground state and spin waves (2 spins and 2,316 couplings per cell, supercells of some thousands of spins): 7.1 min on 4 vCPUs (AMD EPYC).", "Together these used 43 vCPU-minutes."]}}